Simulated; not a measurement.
{"formula": "Rb2AgCaCl5", "space_group": "Cmc2_1", "property": "spin–orbit splittings at the band edges", "method": {"name": "r²SCAN with spin–orbit coupling", "program": "dft", "known_error": "In our tests on 11 semiconductors with no atom heavier than tellurium, r²SCAN's split-off energies were typically 5% under the measured ones (in Carrier and Wei, arXiv:cond-mat/0403409), while its gaps are usually too narrow, and its spin splittings have had only one test against measurement (Sakano et al., arXiv:1205.3005)."}, "notes": ["The bands, and so the gap, were made self-consistent with spin–orbit coupling, with no atom moved.", "Coordinates of k are in the reciprocal axes of the conventional cell.", "The remaining notes are on the crystal's structure and ground state.", "r²SCAN+rVV10 puts Cu's and Ag's filled d levels too high, so such a compound's gap is typically 1 to 2 eV too narrow, and can close."], "caution": "Some of these results are doubtful; see the notes after them.", "values": {"r²SCAN_gap_without_the_coupling_eV": 3.65, "r²SCAN_gap_with_the_coupling_eV": 3.6, "valence_top_at": "near k = (0.06, 0.06, 0)", "conduction_bottom_at": "Γ", "valence_spin_splitting_meV": 77, "valence_spin_splitting_coefficient_α_eV_Å": 0.49, "conduction_spin_splitting_meV": 0, "conduction_spin_splitting_coefficient_α_eV_Å": "under 0.05"}, "structure": {"cell": {"a": 4.19, "b": 18.1, "c": 13.291}, "sites": [["Rb", "4a", 0, 0.1097, 0], ["Rb", "4a", 0, 0.1326, 0.3832], ["Ag", "4a", 0, 0.4862, 0.2252], ["Ca", "4a", 0, 0.2045, 0.6791], ["Cl", "4a", 0, 0.0566, 0.6322], ["Cl", "4a", 0, 0.2864, 0.0434], ["Cl", "4a", 0, 0.3087, 0.3145], ["Cl", "4a", 0, 0.3551, 0.6889], ["Cl", "4a", 0, 0.4961, 0.9105]], "relaxed_in": "r²SCAN+rVV10", "starting_structure": "a calculated one from the Alexandria database"}, "ground_state": {"method": "r²SCAN+rVV10", "program": "dft", "energy_above_hull_meV_per_atom": 13, "magnetic_order": "none"}, "notes_on_the_results": {"notes": ["Without the coupling, the valence edge at Γ has three levels within 217 meV. With it, the second pair of levels there lies 139 meV lower than the first, and the third 263 meV lower. The closest fit to one threefold level has a split-off energy of 130 meV. That doesn't count as a value, since without the coupling another level lies only 184 meV beyond them, and may be among those pairs.", "Without the coupling, the conduction edge isn't a threefold level that lies clear of the other bands, so it gets no split-off energy.", "Spins at the valence edge: the band's two branches lie 77 meV apart. The edge lies 0.086 Å⁻¹ from Γ, where time reversal makes them meet, and 16 meV higher than the band there. Near Γ they part by 2αk, with a linear coefficient α of 0.49 eV Å along [1 0 0] and next to nothing across it. The spins keep mostly to one axis, along [0 1 0]. Their component along it makes up 100% of their squared length, with each direction of k weighted by its splitting squared. Rashba's pattern makes up 50% of the spins' squared length, with the same weights.", "Spins at the conduction edge: the band's two branches lie within 1 meV of each other. Near Γ they have no splitting that is linear in k, or one with a coefficient under 0.05 eV Å.", "The remaining notes are on the crystal's structure and ground state.", "The crystal's relaxation moved far from the starting structure."]}, "run_times": {"this_property": ["r²SCAN single point, 2 runs (18 atoms): 26 s (20 k-points) and 84 s (80 k-points) on 4 vCPUs (Intel Xeon).", "r²SCAN single point with band energies (18 atoms, 20 k-points, bands at 48 k-points): 12 s on 16 vCPUs (AMD EPYC).", "r²SCAN single point with band energies (18 atoms, 20 k-points, bands at 4 k-points): 39 s on 4 vCPUs (Intel Xeon).", "r²SCAN+SOC single point with band energies (18 atoms, 20 k-points, with a search for the band edges over many further k-points): 74 s on 16 vCPUs (AMD EPYC).", "Together these used 33 vCPU-minutes."]}}